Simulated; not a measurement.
{"material": "YPt₃ on Si(001)", "family": "metallic compounds on silicon and germanium", "design": {"semiconductor": "Si", "face": "(001)", "contact": "YPt3"}, "name": "YPt₃ on Si(001)", "semiconductor": "Si", "semiconductor_face": "(001)", "contact": "YPt3", "contact_structure": "relaxed from COD 1537937", "contact_space_group": "Pm-3m", "spin": "none, so any magnetic order is left out", "terminating_element": null, "segregated_element": null, "method": "Periodic cells of alternating semiconductor and contact, each with two interfaces and its own orientation of the contact, which takes the strain. The learned potential PET-MAD chose each cell's endings and arrangement. Our DFT code then relaxed all but the semiconductor's middle in r²SCAN (PAW, 480 eV). A barrier joins r²SCAN's Fermi level to the bulk's HSE06 band edges through the electrostatic potential in that middle, with spin–orbit coupling in the valence edge. It and the interface energy are means of the cell's two interfaces. The interface energy is against the bulk semiconductor and the strained contact, whose strain energy is the learned potential's, at the chemical potentials given, which are in the middle of any range that is left free, and against the pure element for any added atoms. That with no reservoir has each cell at the potentials that favour it least, of those that the two crystals allow. A relaxation has settled once its forces are under 0.12 eV/Å and the next step promises under 0.03 eV, or once they are under 0.35 eV/Å and two steps have gained under 0.03 eV.", "check_against_measurements": {"summary": "This method failed its comparison with measurements on such contacts. Against published barriers of 12 compound contacts on Si and Ge, half of them sputtered nitrides and most with one reading, it was 0.30 eV off (root mean square). The difference between two contacts was 0.36 eV off, which is worse than the 0.26 eV of predicting none, and had the right sign in only 7 of 18 pairs that differ by 0.2 eV or more. Three of the nitrides, including the worst miss, had an amorphous layer at the interface, which the calculation lacks, but it fails without them too. SiGe and interface energies are unchecked. So these values are this method's, and aren't known to be a real contact's.", "properties": {}}, "notes": ["every interface is clean and at 0 K; the search lets the outer 3 to 4 Å of each crystal mix, which for a reactive metal can take up most or all of the contact, as that may be only 11 Å thick", "the search is short and can miss the lowest arrangement, and the barriers have no image lowering or band bending", "the k-mesh is shifted to leave out the zone's centre, so states at a band's very edge aren't sampled; a negative barrier means that the Fermi level lies in the band, and its size is rough", "VASP supplied the band edges' small steps from the k-mesh to the true extrema, and the spin–orbit shift"], "caution": "Some of these results are doubtful; see the notes after them.", "electron_barrier_eV": 0.72, "hole_barrier_eV": 0.39, "hse06_band_gap_eV": 1.12, "interface_energy_J_per_m2": -0.78, "interface_energy_with_no_reservoir_J_per_m2": -0.03, "values_are": "means over the cells", "cells_without_a_result": 0, "barrier_standard_error_eV": 0.1, "barrier_standard_error_is": "from the 0.14 eV by which such a contact's cells usually scatter", "chemical_potentials_against_the_elements_eV": {"Si": 0.0, "Y": -2.14, "Pt": -0.71}, "cells": [{"contact_face": "(100)", "contact_strains_percent": [5.0, 5.0], "area_angstrom2": 74.0, "formula": "Pt47Si90Y12", "electron_barrier_eV": 0.66, "hole_barrier_eV": 0.46, "interface_energy_J_per_m2": -0.86, "rough_electron_barriers_at_the_semiconductors_upper_and_lower_faces_from_the_field_in_its_middle_eV": [0.76, 0.55], "k_mesh": [4, 4, 1], "largest_force_eV_per_angstrom": 0.071, "relaxation_settled": true, "thickest_mixed_layer_angstrom": 3.3, "contact_atoms": 59, "contact_atoms_over_3.6_angstrom_from_the_semiconductors": 24, "structure_from_the_learned_potential": {"lattice_angstrom": [[3.846, 7.693, 0.0], [-7.693, 3.846, 0.0], [0.031, -1.618, 38.191]], "species": ["Pt", "Pt", "Pt", "Pt", "Y", "Y", "Y", "Y", "Pt", "Si", "Si", "Si", "Si", "Pt", "Pt", "Pt", "Pt", "Pt", "Si", "Pt", "Si", "Pt", "Pt", "Si", "Pt", "Si", "Si", "Si", "Si", "Si", "Si", "Si", "Si", "Si", "Si", "Si", "Si", "Si", "Si", "Si", "Si", "Si", "Si", "Si", "Si", "Si", "Si", "Si", "Si", "Si", "Si", "Si", "Si", "Si", "Si", "Si", "Si", "Si", "Si", "Si", "Si", "Si", "Si", "Si", "Si", "Si", "Si", "Si", "Si", "Si", "Si", "Si", "Si", "Si", "Si", "Si", "Si", "Si", "Si", "Si", "Si", "Si", "Si", "Si", "Si", "Si", "Si", "Si", "Si", "Si", "Si", "Si", "Si", "Si", "Si", "Si", "Si", "Si", "Si", "Si", "Si", "Si", "Pt", "Si", "Si", "Pt", "Pt", "Pt", "Pt", "Pt", "Pt", "Pt", "Si", "Pt", "Si", "Si", "Si", "Y", "Y", "Y", "Y", "Pt", "Pt", "Pt", "Pt", "Pt", "Pt", "Pt", "Pt", "Pt", "Pt", "Pt", "Pt", "Pt", "Pt", "Pt", "Pt", "Y", "Y", "Y", "Y", "Pt", "Pt", "Pt", "Pt", "Pt", "Pt", "Pt", "Pt"], "cartesian_positions_angstrom": [[-4.299, 4.338, -15.92], [-0.53, 2.29, -15.5], [-2.456, 8.177, -15.403], [1.381, 6.242, -15.397], [-3.175, 11.046, -15.212], [-1.485, 5.228, -15.19], [0.322, 9.213, -15.149], [-5.325, 7.204, -15.064], [2.408, 7.998, -13.463], [-4.174, 4.372, -13.679], [-0.472, 2.568, -13.265], [-2.344, 8.505, -13.173], [0.95, 6.012, -13.17], [-5.844, 5.558, -12.524], [-2.216, 4.01, -12.433], [-5.365, 2.827, -12.19], [-0.385, 7.67, -11.983], [-4.187, 7.671, -11.885], [-2.296, 6.28, -11.835], [0.626, 4.061, -11.728], [-7.496, 4.047, -11.692], [2.277, 6.397, -11.091], [-2.146, 1.523, -11.052], [-3.214, 9.437, -10.697], [-3.868, 5.14, -10.374], [-0.093, 5.823, -10.289], [0.19, 2.178, -10.261], [-3.906, 2.763, -10.12], [-2.074, 5.701, -8.962], [-5.617, 5.7, -8.882], [1.808, 5.855, -8.83], [-1.849, 9.621, -8.791], [-1.784, 1.962, -8.784], [-5.713, 7.693, -7.574], [-1.918, 7.634, -7.543], [-1.897, 3.883, -7.477], [-5.841, 3.852, -7.443], [1.92, 7.73, -7.448], [-0.023, 7.686, -6.125], [-3.858, 3.843, -6.134], [-3.832, 7.702, -6.149], [-7.722, 3.847, -6.077], [0.055, 3.85, -6.149], [0.0, 9.616, -4.76], [-3.846, 5.77, -4.76], [-3.846, 9.616, -4.76], [0.0, 1.923, -4.76], [0.0, 5.77, -4.76], [1.923, 5.77, -3.4], [-1.923, 1.923, -3.4], [-1.923, 5.77, -3.4], [-1.923, 9.616, -3.4], [-5.77, 5.77, -3.4], [1.923, 7.693, -2.04], [-1.923, 3.846, -2.04], [-1.923, 7.693, -2.04], [-5.77, 3.846, -2.04], [-5.77, 7.693, -2.04], [-3.846, 7.693, -0.68], [-7.693, 3.846, -0.68], [0.0, 3.846, -0.68], [0.0, 7.693, -0.68], [-3.846, 3.846, -0.68], [-3.846, 9.616, 0.68], [0.0, 1.923, 0.68], [0.0, 5.77, 0.68], [0.0, 9.616, 0.68], [-3.846, 5.77, 0.68], [-1.923, 5.77, 2.04], [-1.923, 9.616, 2.04], [-5.77, 5.77, 2.04], [1.923, 5.77, 2.04], [-1.923, 1.923, 2.04], [-1.923, 7.693, 3.4], [-5.77, 3.846, 3.4], [-5.77, 7.693, 3.4], [1.923, 7.693, 3.4], [-1.923, 3.846, 3.4], [0.0, 3.846, 4.76], [0.0, 7.693, 4.76], [-3.846, 3.846, 4.76], [-3.846, 7.693, 4.76], [-3.846, 11.539, 4.76], [-0.014, 5.764, 6.123], [0.008, 9.608, 6.128], [-3.845, 5.773, 6.121], [-3.844, 9.621, 6.123], [-0.006, 1.923, 6.138], [-1.917, 9.597, 7.482], [-5.762, 5.765, 7.484], [-1.93, 1.958, 7.522], [1.914, 5.807, 7.476], [-1.931, 5.704, 7.496], [-5.621, 3.827, 8.841], [-1.933, 7.635, 8.82], [1.878, 3.88, 8.814], [1.921, 7.723, 8.871], [-2.058, 3.837, 8.963], [-0.035, 7.672, 10.23], [-3.893, 7.62, 10.135], [-7.596, 3.907, 10.121], [-0.01, 3.901, 10.222], [-3.913, 3.704, 10.467], [-3.416, 9.593, 11.4], [-4.95, 5.567, 11.444], [-0.002, 5.865, 11.715], [0.392, 1.924, 11.65], [-1.703, 3.732, 12.14], [-1.289, 8.483, 12.188], [1.538, 8.546, 12.074], [-5.82, 3.556, 12.61], [-3.918, 7.359, 12.6], [1.17, 3.917, 12.868], [2.47, 6.009, 12.882], [-2.057, 5.961, 12.912], [-3.64, 2.638, 12.898], [-0.367, 0.449, 13.48], [0.485, 7.522, 14.839], [-5.314, 5.53, 14.897], [-3.273, 9.418, 15.005], [-1.398, 3.549, 14.991], [1.418, 4.532, 15.096], [-2.411, 6.501, 15.112], [-4.3, 2.697, 15.106], [-0.476, 0.742, 15.726], [-1.419, 8.434, 16.973], [2.292, 6.326, 16.98], [-3.368, 4.61, 16.977], [0.59, 2.822, 17.037], [-2.6, 1.779, 17.034], [-6.052, 3.569, 17.079], [-0.502, 5.582, 16.905], [-4.308, 7.477, 16.95], [-4.304, 2.695, 19.106], [-0.482, 0.778, 18.768], [-2.393, 6.536, 18.893], [1.413, 4.584, 19.042], [0.492, 7.424, 18.942], [-3.403, 9.393, 18.951], [-1.428, 3.671, 18.969], [-5.259, 5.623, 18.976], [-1.466, 8.342, 20.846], [2.387, 6.481, 20.949], [-3.304, 4.802, 20.916], [0.483, 2.663, 21.027], [-2.264, 1.61, 20.824], [-6.344, 3.731, 20.832], [-0.502, 5.587, 20.975], [-4.345, 7.527, 20.995]]}, "structure_relaxed_in_r2scan": {"lattice_angstrom": [[3.846, 7.693, 0.0], [-7.693, 3.846, 0.0], [0.011, -1.57, 38.183]], "species": ["Pt", "Pt", "Pt", "Pt", "Y", "Y", "Y", "Y", "Pt", "Si", "Si", "Si", "Si", "Pt", "Pt", "Pt", "Pt", "Pt", "Si", "Pt", "Si", "Pt", "Pt", "Si", "Pt", "Si", "Si", "Si", "Si", "Si", "Si", "Si", "Si", "Si", "Si", "Si", "Si", "Si", "Si", "Si", "Si", "Si", "Si", "Si", "Si", "Si", "Si", "Si", "Si", "Si", "Si", "Si", "Si", "Si", "Si", "Si", "Si", "Si", "Si", "Si", "Si", "Si", "Si", "Si", "Si", "Si", "Si", "Si", "Si", "Si", "Si", "Si", "Si", "Si", "Si", "Si", "Si", "Si", "Si", "Si", "Si", "Si", "Si", "Si", "Si", "Si", "Si", "Si", "Si", "Si", "Si", "Si", "Si", "Si", "Si", "Si", "Si", "Si", "Si", "Si", "Si", "Si", "Pt", "Si", "Si", "Pt", "Pt", "Pt", "Pt", "Pt", "Pt", "Pt", "Si", "Pt", "Si", "Si", "Si", "Y", "Y", "Y", "Y", "Pt", "Pt", "Pt", "Pt", "Pt", "Pt", "Pt", "Pt", "Pt", "Pt", "Pt", "Pt", "Pt", "Pt", "Pt", "Pt", "Y", "Y", "Y", "Y", "Pt", "Pt", "Pt", "Pt", "Pt", "Pt", "Pt", "Pt"], "cartesian_positions_angstrom": [[-4.307, 4.306, -15.894], [-0.541, 2.286, -15.467], [-2.46, 8.129, -15.419], [1.4, 6.247, -15.414], [-3.228, 10.994, -15.24], [-1.47, 5.225, -15.163], [0.324, 9.166, -15.194], [-5.351, 7.204, -15.076], [2.414, 8.04, -13.46], [-4.186, 4.329, -13.663], [-0.507, 2.613, -13.244], [-2.323, 8.47, -13.197], [1.052, 6.013, -13.173], [-5.816, 5.583, -12.534], [-2.227, 4.074, -12.405], [-5.48, 2.83, -12.243], [-0.353, 7.63, -11.97], [-4.214, 7.732, -11.903], [-2.329, 6.342, -11.833], [0.659, 4.073, -11.757], [-7.498, 4.105, -11.678], [2.288, 6.472, -11.038], [-2.176, 1.571, -11.012], [-3.229, 9.466, -10.677], [-3.888, 5.185, -10.354], [-0.101, 5.798, -10.292], [0.205, 2.245, -10.236], [-4.009, 2.792, -10.29], [-2.074, 5.716, -8.946], [-5.624, 5.688, -8.838], [1.772, 5.84, -8.799], [-1.824, 9.614, -8.793], [-1.715, 1.954, -8.767], [-5.72, 7.68, -7.552], [-1.908, 7.636, -7.537], [-1.92, 3.88, -7.479], [-5.842, 3.835, -7.431], [1.929, 7.724, -7.443], [-0.018, 7.687, -6.12], [-3.864, 3.842, -6.124], [-3.825, 7.703, -6.144], [-7.716, 3.843, -6.069], [0.037, 3.849, -6.147], [0.0, 9.616, -4.76], [-3.846, 5.77, -4.76], [-3.846, 9.616, -4.76], [0.0, 1.923, -4.76], [0.0, 5.77, -4.76], [1.923, 5.77, -3.4], [-1.923, 1.923, -3.4], [-1.923, 5.77, -3.4], [-1.923, 9.616, -3.4], [-5.77, 5.77, -3.4], [1.923, 7.693, -2.04], [-1.923, 3.846, -2.04], [-1.923, 7.693, -2.04], [-5.77, 3.846, -2.04], [-5.77, 7.693, -2.04], [-3.846, 7.693, -0.68], [-7.693, 3.846, -0.68], [0.0, 3.846, -0.68], [0.0, 7.693, -0.68], [-3.846, 3.846, -0.68], [-3.846, 9.616, 0.68], [0.0, 1.923, 0.68], [0.0, 5.77, 0.68], [0.0, 9.616, 0.68], [-3.846, 5.77, 0.68], [-1.923, 5.77, 2.04], [-1.923, 9.616, 2.04], [-5.77, 5.77, 2.04], [1.923, 5.77, 2.04], [-1.923, 1.923, 2.04], [-1.923, 7.693, 3.4], [-5.77, 3.846, 3.4], [-5.77, 7.693, 3.4], [1.923, 7.693, 3.4], [-1.923, 3.846, 3.4], [0.0, 3.846, 4.76], [0.0, 7.693, 4.76], [-3.846, 3.846, 4.76], [-3.846, 7.693, 4.76], [-3.846, 11.539, 4.76], [-0.002, 5.757, 6.112], [0.017, 9.613, 6.116], [-3.831, 5.775, 6.113], [-3.838, 9.621, 6.126], [-0.008, 1.922, 6.135], [-1.894, 9.603, 7.471], [-5.754, 5.758, 7.463], [-1.935, 1.951, 7.521], [1.918, 5.784, 7.473], [-1.912, 5.693, 7.483], [-5.641, 3.837, 8.824], [-1.865, 7.626, 8.788], [1.867, 3.854, 8.811], [1.914, 7.708, 8.857], [-2.078, 3.837, 8.958], [0.004, 7.567, 10.254], [-3.831, 7.755, 10.038], [-7.62, 3.991, 10.077], [-0.019, 3.85, 10.243], [-3.948, 3.726, 10.453], [-3.342, 9.632, 11.315], [-5.002, 5.466, 11.583], [0.045, 5.748, 11.768], [0.371, 1.902, 11.725], [-1.763, 3.683, 12.115], [-1.266, 8.425, 12.122], [1.577, 8.575, 12.095], [-5.877, 3.479, 12.709], [-3.893, 7.318, 12.457], [1.314, 3.892, 12.894], [2.552, 6.036, 12.798], [-2.039, 5.941, 12.896], [-3.68, 2.587, 12.923], [-0.404, 0.476, 13.584], [0.45, 7.535, 14.852], [-5.343, 5.561, 14.933], [-3.322, 9.392, 15.021], [-1.428, 3.582, 14.978], [1.393, 4.595, 15.086], [-2.433, 6.508, 15.086], [-4.332, 2.704, 15.115], [-0.496, 0.776, 15.809], [-1.458, 8.437, 16.979], [2.26, 6.357, 16.985], [-3.391, 4.644, 16.972], [0.569, 2.88, 17.027], [-2.632, 1.807, 17.023], [-6.072, 3.574, 17.056], [-0.546, 5.626, 16.914], [-4.335, 7.49, 16.953], [-4.338, 2.701, 19.087], [-0.498, 0.815, 18.794], [-2.438, 6.552, 18.914], [1.387, 4.615, 19.038], [0.467, 7.464, 18.95], [-3.426, 9.425, 18.949], [-1.46, 3.694, 18.958], [-5.298, 5.627, 18.976], [-1.499, 8.372, 20.863], [2.382, 6.531, 20.925], [-3.344, 4.791, 20.918], [0.454, 2.7, 21.013], [-2.285, 1.657, 20.851], [-6.357, 3.749, 20.865], [-0.52, 5.592, 20.977], [-4.372, 7.538, 20.986]]}}, {"contact_face": "(110)", "contact_strains_percent": [-0.4, -6.1], "area_angstrom2": 88.8, "formula": "Pt58Si108Y16", "electron_barrier_eV": 0.79, "hole_barrier_eV": 0.33, "interface_energy_J_per_m2": -0.7, "rough_electron_barriers_at_the_semiconductors_upper_and_lower_faces_from_the_field_in_its_middle_eV": [0.74, 0.85], "k_mesh": [6, 2, 1], "largest_force_eV_per_angstrom": 0.078, "relaxation_settled": true, "thickest_mixed_layer_angstrom": 4.2, "contact_atoms": 74, "contact_atoms_over_3.6_angstrom_from_the_semiconductors": 28, "structure_from_the_learned_potential": {"lattice_angstrom": [[3.846, 3.846, 0.0], [-11.539, 11.539, 0.0], [-2.187, -1.566, 38.236]], "species": ["Pt", "Pt", "Pt", "Pt", "Pt", "Pt", "Pt", "Pt", "Y", "Y", "Pt", "Pt", "Y", "Si", "Pt", "Si", "Pt", "Y", "Pt", "Si", "Pt", "Pt", "Si", "Si", "Si", "Pt", "Si", "Pt", "Pt", "Si", "Pt", "Si", "Pt", "Si", "Pt", "Si", "Si", "Si", "Si", "Si", "Si", "Si", "Si", "Si", "Si", "Si", "Si", "Si", "Si", "Si", "Si", "Si", "Si", "Si", "Si", "Si", "Si", "Si", "Si", "Si", "Si", "Si", "Si", "Si", "Si", "Si", "Si", "Si", "Si", "Si", "Si", "Si", "Si", "Si", "Si", "Si", "Si", "Si", "Si", "Si", "Si", "Si", "Si", "Si", "Si", "Si", "Si", "Si", "Si", "Si", "Si", "Si", "Si", "Si", "Si", "Si", "Si", "Si", "Si", "Si", "Si", "Si", "Si", "Si", "Si", "Si", "Si", "Si", "Si", "Si", "Si", "Si", "Si", "Si", "Si", "Si", "Si", "Si", "Si", "Si", "Si", "Si", "Si", "Si", "Si", "Pt", "Si", "Pt", "Si", "Si", "Pt", "Pt", "Pt", "Pt", "Si", "Pt", "Si", "Pt", "Pt", "Si", "Pt", "Pt", "Si", "Y", "Si", "Y", "Y", "Y", "Pt", "Pt", "Pt", "Pt", "Pt", "Pt", "Pt", "Pt", "Pt", "Pt", "Y", "Y", "Y", "Y", "Pt", "Pt", "Pt", "Pt", "Pt", "Pt", "Pt", "Pt", "Pt", "Pt", "Pt", "Pt", "Y", "Y", "Y", "Y", "Pt", "Pt", "Pt", "Pt"], "cartesian_positions_angstrom": [[-3.261, 9.788, -16.341], [-5.123, 7.906, -16.309], [-0.344, 6.874, -16.368], [-2.193, 4.953, -16.284], [0.8, 2.164, -16.082], [2.669, 4.023, -16.049], [-8.048, 10.917, -15.997], [-6.201, 12.775, -15.995], [-2.777, 7.258, -14.77], [0.333, 4.742, -14.694], [-7.196, 8.139, -14.569], [-10.571, 11.373, -14.436], [-5.513, 10.301, -14.478], [-3.671, 4.31, -14.468], [-5.428, 6.028, -14.254], [-8.835, 9.712, -14.126], [-0.707, 1.978, -13.863], [-8.37, 12.98, -13.723], [-1.95, 4.613, -12.816], [-5.866, 7.775, -12.607], [-3.777, 8.71, -12.256], [-0.23, 6.698, -12.219], [-11.214, 11.746, -12.14], [-1.377, 8.825, -12.166], [-0.097, 3.347, -12.0], [-9.45, 10.11, -11.916], [1.766, 5.358, -11.93], [-4.153, 11.49, -11.729], [-6.924, 11.362, -11.665], [-2.695, 6.602, -11.698], [2.18, 3.043, -11.251], [-7.551, 13.215, -10.432], [-0.185, 1.745, -10.313], [-7.641, 9.515, -10.307], [-3.801, 5.076, -10.27], [-3.822, 9.825, -10.151], [-0.053, 6.525, -9.82], [1.801, 1.943, -8.977], [-5.648, 5.712, -8.922], [-9.584, 9.649, -8.917], [-5.755, 9.6, -8.855], [-2.02, 5.731, -8.804], [-1.92, 1.986, -8.753], [-9.608, 11.572, -7.561], [-5.736, 7.652, -7.52], [1.921, 3.825, -7.518], [-5.771, 11.55, -7.518], [-1.991, 7.692, -7.476], [-1.866, 3.876, -7.379], [-7.68, 7.684, -6.154], [-7.696, 11.547, -6.149], [-3.87, 3.847, -6.126], [-3.871, 7.697, -6.094], [-11.528, 11.543, -6.159], [0.054, 3.843, -6.08], [-7.693, 9.616, -4.76], [-7.693, 13.462, -4.76], [-3.846, 5.77, -4.76], [-3.846, 9.616, -4.76], [0.0, 1.923, -4.76], [0.0, 5.77, -4.76], [-5.77, 5.77, -3.4], [-5.77, 9.616, -3.4], [-1.923, 1.923, -3.4], [-1.923, 5.77, -3.4], [-9.616, 9.616, -3.4], [-9.616, 13.462, -3.4], [-5.77, 7.693, -2.04], [-5.77, 11.539, -2.04], [-1.923, 3.846, -2.04], [-1.923, 7.693, -2.04], [-9.616, 11.539, -2.04], [1.923, 3.846, -2.04], [-3.846, 3.846, -0.68], [-3.846, 7.693, -0.68], [-11.539, 11.539, -0.68], [0.0, 3.846, -0.68], [-7.693, 7.693, -0.68], [-7.693, 11.539, -0.68], [-3.846, 5.77, 0.68], [-3.846, 9.616, 0.68], [0.0, 1.923, 0.68], [0.0, 5.77, 0.68], [-7.693, 9.616, 0.68], [-7.693, 13.462, 0.68], [-1.923, 1.923, 2.04], [-1.923, 5.77, 2.04], [-9.616, 9.616, 2.04], [-9.616, 13.462, 2.04], [-5.77, 5.77, 2.04], [-5.77, 9.616, 2.04], [-1.923, 3.846, 3.4], [-1.923, 7.693, 3.4], [-9.616, 11.539, 3.4], [1.923, 3.846, 3.4], [-5.77, 7.693, 3.4], [-5.77, 11.539, 3.4], [-11.539, 11.539, 4.76], [0.0, 3.846, 4.76], [-7.693, 7.693, 4.76], [-7.693, 11.539, 4.76], [-3.846, 3.846, 4.76], [-3.846, 7.693, 4.76], [0.008, 1.938, 6.137], [-0.002, 5.789, 6.108], [-7.683, 9.609, 6.115], [-7.717, 13.458, 6.09], [-3.831, 5.759, 6.191], [-3.851, 9.598, 6.12], [-5.798, 13.449, 7.417], [-1.944, 1.986, 7.469], [-5.766, 9.55, 7.49], [-9.594, 13.461, 7.499], [-1.968, 9.549, 7.534], [-1.845, 5.817, 7.557], [-5.843, 11.532, 8.76], [2.067, 3.913, 8.774], [-9.632, 11.487, 8.813], [-5.848, 7.612, 8.882], [-1.91, 3.884, 8.87], [-2.136, 7.675, 9.017], [-3.735, 4.764, 10.051], [-7.723, 11.337, 10.129], [-7.827, 7.854, 10.155], [0.077, 0.105, 10.255], [-4.114, 7.225, 10.419], [0.74, 3.792, 10.656], [-1.55, 3.756, 11.224], [-8.326, 13.455, 11.268], [-5.149, 9.156, 11.408], [-1.56, 7.604, 11.424], [-7.5, 9.632, 11.731], [0.375, 5.802, 11.719], [0.854, 1.807, 11.878], [-5.571, 6.044, 11.909], [-6.434, 12.262, 12.076], [-2.588, 5.626, 12.245], [-3.846, 10.808, 12.4], [2.525, 4.073, 12.407], [-9.32, 10.046, 13.448], [-2.452, 3.573, 13.833], [-4.379, 5.407, 13.885], [-0.834, 1.877, 14.091], [-3.078, 7.906, 14.354], [-6.114, 6.97, 14.361], [-8.614, 13.396, 14.289], [0.025, 4.853, 14.344], [-5.936, 10.639, 14.459], [-10.663, 11.633, 14.448], [-7.807, 8.717, 14.664], [-0.568, 7.29, 15.854], [0.503, 2.484, 15.97], [-2.444, 5.414, 15.897], [2.368, 4.344, 15.971], [-8.268, 11.147, 16.029], [-6.362, 13.057, 16.022], [-5.38, 8.316, 16.154], [-3.539, 10.168, 16.211], [-4.84, 5.8, 17.457], [-7.846, 8.796, 17.687], [-10.644, 11.611, 17.57], [-1.993, 2.983, 17.353], [-2.919, 7.73, 17.451], [-5.945, 10.738, 17.582], [-8.699, 13.514, 17.494], [-0.047, 4.891, 17.423], [-0.508, 7.239, 18.997], [-3.476, 10.194, 19.04], [-6.386, 13.118, 19.15], [2.335, 4.429, 18.95], [-2.42, 5.33, 18.981], [-5.395, 8.262, 19.012], [-8.31, 11.2, 19.149], [0.413, 2.496, 18.948], [-2.971, 7.755, 20.487], [-5.92, 10.709, 20.563], [-8.778, 13.625, 20.552], [0.033, 4.801, 20.586], [-4.909, 5.834, 20.447], [-7.88, 8.824, 20.691], [-10.68, 11.684, 20.618], [-1.921, 2.909, 20.504]]}, "structure_relaxed_in_r2scan": {"lattice_angstrom": [[3.846, 3.846, 0.0], [-11.539, 11.539, 0.0], [-2.19, -1.563, 38.221]], "species": ["Pt", "Pt", "Pt", "Pt", "Pt", "Pt", "Pt", "Pt", "Y", "Y", "Pt", "Pt", "Y", "Si", "Pt", "Si", "Pt", "Y", "Pt", "Si", "Pt", "Pt", "Si", "Si", "Si", "Pt", "Si", "Pt", "Pt", "Si", "Pt", "Si", "Pt", "Si", "Pt", "Si", "Si", "Si", "Si", "Si", "Si", "Si", "Si", "Si", "Si", "Si", "Si", "Si", "Si", "Si", "Si", "Si", "Si", "Si", "Si", "Si", "Si", "Si", "Si", "Si", "Si", "Si", "Si", "Si", "Si", "Si", "Si", "Si", "Si", "Si", "Si", "Si", "Si", "Si", "Si", "Si", "Si", "Si", "Si", "Si", "Si", "Si", "Si", "Si", "Si", "Si", "Si", "Si", "Si", "Si", "Si", "Si", "Si", "Si", "Si", "Si", "Si", "Si", "Si", "Si", "Si", "Si", "Si", "Si", "Si", "Si", "Si", "Si", "Si", "Si", "Si", "Si", "Si", "Si", "Si", "Si", "Si", "Si", "Si", "Si", "Si", "Si", "Si", "Si", "Si", "Pt", "Si", "Pt", "Si", "Si", "Pt", "Pt", "Pt", "Pt", "Si", "Pt", "Si", "Pt", "Pt", "Si", "Pt", "Pt", "Si", "Y", "Si", "Y", "Y", "Y", "Pt", "Pt", "Pt", "Pt", "Pt", "Pt", "Pt", "Pt", "Pt", "Pt", "Y", "Y", "Y", "Y", "Pt", "Pt", "Pt", "Pt", "Pt", "Pt", "Pt", "Pt", "Pt", "Pt", "Pt", "Pt", "Y", "Y", "Y", "Y", "Pt", "Pt", "Pt", "Pt"], "cartesian_positions_angstrom": [[-3.252, 9.786, -16.332], [-5.111, 7.897, -16.297], [-0.32, 6.878, -16.386], [-2.18, 4.965, -16.319], [0.803, 2.149, -16.02], [2.665, 4.015, -15.982], [-8.057, 10.9, -16.038], [-6.202, 12.749, -16.064], [-2.745, 7.278, -14.769], [0.318, 4.744, -14.7], [-7.202, 8.085, -14.569], [-10.565, 11.395, -14.416], [-5.54, 10.272, -14.485], [-3.63, 4.316, -14.512], [-5.355, 6.013, -14.29], [-8.859, 9.658, -14.208], [-0.763, 2.006, -13.836], [-8.334, 12.971, -13.758], [-1.958, 4.578, -12.828], [-5.892, 7.732, -12.633], [-3.828, 8.664, -12.193], [-0.24, 6.651, -12.193], [-11.237, 11.759, -12.161], [-1.426, 8.792, -12.202], [-0.121, 3.328, -11.957], [-9.46, 10.16, -12.042], [1.766, 5.369, -11.838], [-4.17, 11.528, -11.747], [-6.935, 11.38, -11.579], [-2.709, 6.596, -11.734], [2.165, 3.029, -11.325], [-7.556, 13.234, -10.398], [-0.155, 1.727, -10.286], [-7.718, 9.535, -10.281], [-3.813, 5.076, -10.311], [-3.808, 9.889, -10.141], [-0.067, 6.526, -9.783], [1.83, 1.959, -8.948], [-5.652, 5.716, -8.914], [-9.598, 9.631, -8.853], [-5.772, 9.615, -8.873], [-2.041, 5.705, -8.791], [-1.925, 1.982, -8.732], [-9.618, 11.573, -7.541], [-5.733, 7.657, -7.533], [1.928, 3.832, -7.501], [-5.774, 11.532, -7.491], [-1.994, 7.686, -7.485], [-1.864, 3.872, -7.367], [-7.676, 7.684, -6.152], [-7.702, 11.545, -6.138], [-3.877, 3.842, -6.127], [-3.872, 7.704, -6.096], [-11.534, 11.548, -6.142], [0.051, 3.842, -6.071], [-7.693, 9.616, -4.76], [-7.693, 13.462, -4.76], [-3.846, 5.77, -4.76], [-3.846, 9.616, -4.76], [0.0, 1.923, -4.76], [0.0, 5.77, -4.76], [-5.77, 5.77, -3.4], [-5.77, 9.616, -3.4], [-1.923, 1.923, -3.4], [-1.923, 5.77, -3.4], [-9.616, 9.616, -3.4], [-9.616, 13.462, -3.4], [-5.77, 7.693, -2.04], [-5.77, 11.539, -2.04], [-1.923, 3.846, -2.04], [-1.923, 7.693, -2.04], [-9.616, 11.539, -2.04], [1.923, 3.846, -2.04], [-3.846, 3.846, -0.68], [-3.846, 7.693, -0.68], [-11.539, 11.539, -0.68], [0.0, 3.846, -0.68], [-7.693, 7.693, -0.68], [-7.693, 11.539, -0.68], [-3.846, 5.77, 0.68], [-3.846, 9.616, 0.68], [0.0, 1.923, 0.68], [0.0, 5.77, 0.68], [-7.693, 9.616, 0.68], [-7.693, 13.462, 0.68], [-1.923, 1.923, 2.04], [-1.923, 5.77, 2.04], [-9.616, 9.616, 2.04], [-9.616, 13.462, 2.04], [-5.77, 5.77, 2.04], [-5.77, 9.616, 2.04], [-1.923, 3.846, 3.4], [-1.923, 7.693, 3.4], [-9.616, 11.539, 3.4], [1.923, 3.846, 3.4], [-5.77, 7.693, 3.4], [-5.77, 11.539, 3.4], [-11.539, 11.539, 4.76], [0.0, 3.846, 4.76], [-7.693, 7.693, 4.76], [-7.693, 11.539, 4.76], [-3.846, 3.846, 4.76], [-3.846, 7.693, 4.76], [0.01, 1.935, 6.135], [-0.001, 5.789, 6.102], [-7.684, 9.613, 6.113], [-7.714, 13.461, 6.092], [-3.826, 5.758, 6.18], [-3.845, 9.602, 6.114], [-5.793, 13.462, 7.42], [-1.944, 1.981, 7.459], [-5.76, 9.557, 7.478], [-9.594, 13.468, 7.5], [-1.956, 9.554, 7.526], [-1.844, 5.822, 7.547], [-5.823, 11.544, 8.756], [2.071, 3.918, 8.774], [-9.618, 11.502, 8.829], [-5.847, 7.63, 8.854], [-1.954, 3.884, 8.846], [-2.188, 7.673, 8.994], [-3.753, 4.771, 10.028], [-7.69, 11.328, 10.116], [-7.801, 7.903, 10.137], [0.077, 0.133, 10.248], [-4.144, 7.244, 10.427], [0.72, 3.789, 10.655], [-1.566, 3.719, 11.199], [-8.319, 13.474, 11.248], [-5.198, 9.078, 11.532], [-1.558, 7.603, 11.374], [-7.534, 9.634, 11.741], [0.344, 5.788, 11.739], [0.876, 1.821, 11.871], [-5.608, 6.05, 11.905], [-6.495, 12.248, 12.105], [-2.496, 5.602, 12.242], [-3.897, 10.786, 12.361], [2.549, 4.098, 12.416], [-9.359, 10.004, 13.503], [-2.43, 3.56, 13.846], [-4.376, 5.386, 13.83], [-0.836, 1.858, 14.147], [-3.068, 7.894, 14.322], [-6.108, 6.971, 14.333], [-8.639, 13.414, 14.28], [0.034, 4.85, 14.369], [-5.928, 10.614, 14.476], [-10.673, 11.639, 14.47], [-7.791, 8.689, 14.643], [-0.575, 7.299, 15.835], [0.496, 2.479, 16.015], [-2.475, 5.422, 15.873], [2.368, 4.337, 16.024], [-8.272, 11.14, 16.002], [-6.366, 13.056, 15.983], [-5.372, 8.287, 16.149], [-3.516, 10.162, 16.199], [-4.83, 5.786, 17.484], [-7.849, 8.799, 17.668], [-10.626, 11.589, 17.603], [-2.011, 3.002, 17.351], [-2.918, 7.729, 17.429], [-5.937, 10.73, 17.561], [-8.687, 13.496, 17.487], [-0.072, 4.918, 17.429], [-0.49, 7.239, 19.02], [-3.465, 10.19, 19.018], [-6.376, 13.103, 19.162], [2.324, 4.435, 18.923], [-2.403, 5.34, 18.99], [-5.386, 8.254, 18.99], [-8.294, 11.193, 19.161], [0.394, 2.502, 18.916], [-2.97, 7.768, 20.454], [-5.902, 10.695, 20.556], [-8.8, 13.636, 20.53], [0.063, 4.792, 20.592], [-4.903, 5.845, 20.446], [-7.85, 8.795, 20.666], [-10.705, 11.694, 20.631], [-1.892, 2.905, 20.494]]}}], "notes_on_the_results": {"notes": ["in all of its cells the two crystals have mixed, so the interface isn't abrupt: the barrier there is that of the mixed layer found, and not of the contact's own crystal and face, and the interface energy includes the heat of that reaction, as far as this thin cell and short search let it go", "the search could add or remove atoms at the chemical potentials given, as if from a reservoir, and the interface energy includes what that gained; had the two crystals been their only source, with pure elements left over, the same cells would give −0.03 J/m², or less if those elements reacted in turn"]}, "run_times": ["structure search with the learned potential PET-MAD, 5 runs (124 to 182 atoms): 812 to 1,020 s each on 16 vCPUs (AMD EPYC).", "r²SCAN relaxation in our DFT code, 2 runs (149 to 182 atoms): 136 to 307 s each on 16 vCPUs (AMD EPYC).", "r²SCAN single point in our DFT code (149 atoms): 717 s on 16 vCPUs (AMD EPYC).", "r²SCAN single point in our DFT code (182 atoms): 221 s on 16 vCPUs (AMD EPYC)."]}